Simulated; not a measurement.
{"formula": "La3CuSnSe7", "space_group": "P6_3", "property": "Mössbauer parameters", "of": {"nucleus": "119Sn"}, "method": {"name": "r²SCAN+rVV10", "program": "dft", "known_error": "In our tests its isomer shifts missed 27 measured ones by 0.12 mm/s on average, and its splittings were typically a quarter off, and too large for tin(II)."}, "notes": ["The parameters are for atoms at rest. Velocities are for the γ ray of 23.87 keV. The splitting has the sign of eQVzz, for the excited level's tabulated quadrupole moment Q of −132 mb (Stone, IAEA, INDC(NDS)-0833, 2021).", "The isomer shift is against CaSnO₃ or SnO₂, from the density at the nucleus by a straight line that is fitted to the measured shifts of 27 sites. How well it ranks similar crystals hasn't been tested.", "Spin–orbit coupling is left out, which can move the gradients at and beside Sn. In our tests it moved some heavy elements' by next to nothing, and Bi's in Bi₂Se₃ by over half.", "The remaining notes are on the crystal's structure and ground state.", "r²SCAN+rVV10 puts Cu's and Ag's filled d levels too high, so such a compound's gap is typically 0.6 to 1.1 eV too narrow, and can close."], "structure": {"cell": {"a": 10.719, "c": 6.313}, "sites": [["La", "6c", 0.1372, 0.3561, 0], ["Cu", "2a", 0, 0, 0.4624], ["Sn", "2b", "1/3", "2/3", 0.5805], ["Se", "2b", "1/3", "2/3", 0.1865], ["Se", "6c", 0.0858, 0.5702, 0.7452], ["Se", "6c", 0.099, 0.2532, 0.475]], "relaxed_in": "r²SCAN+rVV10", "starting_structure": "a calculated one from the Materials Project"}, "values": {"sites": {"Sn": {"isomer_shift_mm_per_s": 1.59, "quadrupole_splitting_mm_per_s": 0.19, "Vzz_1e21_V_per_m2": -2.32, "asymmetry": 0, "Vzz_axis": "along c (towards a neighbouring Se)"}}}, "ground_state": {"method": "r²SCAN+rVV10", "program": "dft", "energy_above_hull_meV_per_atom": 0, "magnetic_order": "none"}, "notes_on_the_results": {"notes": ["By Löwdin's projections, Sn's valence shell holds 1.24 s and 2.08 p electrons, of which the p orbital along the axis of Vzz holds 0.70 electrons, and the two across it 0.69 each on average. These counts move charge from anions to cations, so they compare only between sites with like neighbours, and to about 0.03 electron. In our tests an imbalance of under 0.2 electron followed the gradient poorly. In a few test crystals an s electron was worth about +3.6 mm/s of shift, and a p electron −0.4."]}, "run_times": {"this_property": ["r²SCAN+rVV10 single point with electric field gradients (24 atoms, 96 k-points): 30 s on 16 vCPUs (AMD EPYC).", "r²SCAN+rVV10 single point (24 atoms, 96 k-points): 39 s on 16 vCPUs (AMD EPYC).", "Together these used 18 vCPU-minutes."]}}